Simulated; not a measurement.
{"formula": "Sr2YAg5S6", "space_group": "C2/m", "property": "dielectric response", "method": {"name": "r²SCAN perturbation theory, at 0 K", "program": "dft", "known_error": "In our tests against measurements, in r²SCAN, electronic permittivities over 5, in transition metals' compounds, were typically 16% too high (12 crystals), and static ones under 20 in those compounds were 13% off (10, mostly measured at room temperature)."}, "notes": ["The indices and the reflectance, at normal incidence, hold well below the gap and above the vibrations, and the polarisability is by Clausius and Mossotti's relation. A single permittivity is a mean over directions, and the single index and the reflectance follow from the mean electronic permittivity. The principal indices are listed lowest first, and the birefringence is their spread.", "Tensors have x along a and y in the plane of a and b, and a Born tensor is that of the atom at its site's listed position, with a row for each direction of the field. An element's sites are numbered in the structure's order.", "The listed frequencies are harmonic, at Γ and transverse, with each degenerate set given once. Stability away from Γ wasn't calculated.", "The remaining notes are on the crystal's structure and ground state.", "r²SCAN puts Cu's and Ag's filled d levels too high, so such a compound's gap is typically 0.6 to 1.1 eV too narrow, and can close."], "caution": "Some of these results are doubtful; see the notes after them.", "values": {"static_permittivity": 14.5, "electronic_permittivity": 6.45, "ionic_permittivity": 8.06, "refractive_index": 2.54, "principal_refractive_indices": [2.456, 2.567, 2.596], "birefringence": 0.14, "reflectance_below_the_gap": 0.189, "electronic_polarisability_Å3_per_formula_unit": 47.7, "static_permittivity_tensor": [[14.0, 0, -0.2], [0, 15.1, 0], [-0.2, 0, 14.4]], "electronic_permittivity_tensor": [[6.59, 0, -0.02], [0, 6.03, 0], [-0.02, 0, 6.74]], "born_charges_e": [{"site": "Ag1", "mean": 0.68, "tensor": [[0.92, 0, 0.45], [0, 0.37, 0], [0.1, 0, 0.75]]}, {"site": "Ag2", "mean": 0.89, "tensor": [[0.97, 0, -0.18], [0, 0.93, 0], [-0.05, 0, 0.76]]}, {"site": "Ag3", "mean": 1.17, "tensor": [[1.07, 0, -0.04], [0, 1.15, 0], [0.05, 0, 1.29]]}, {"site": "Sr", "mean": 2.75, "tensor": [[3.01, 0, 0.17], [0, 2.63, 0], [0.17, 0, 2.62]]}, {"site": "Y", "mean": 3.92, "tensor": [[2.78, 0, 0.05], [0, 4.28, 0], [0.21, 0, 4.69]]}, {"site": "S1", "mean": -2.55, "tensor": [[-2.43, 0, 0.23], [0, -2.75, 0], [0.17, 0, -2.46]]}, {"site": "S2", "mean": -2.1, "tensor": [[-2.13, 0, -0.12], [0, -2.03, 0], [-0.04, 0, -2.12]]}, {"site": "S3", "mean": -2.46, "tensor": [[-2.33, 0, -0.31], [0, -2.25, 0], [-0.45, 0, -2.8]]}], "infrared_active_frequencies_cm-1": [24, 36, 67, 72, 77, 78, 91, 93, 112, 122, 128, 140, 147, 177, 178, 215, 222, 223, 235, 259, 334], "permittivity_that_each_adds": [0.44, 0.31, 0.01, 0.02, 0.02, 0.09, 0.05, 0.03, 0.49, 0.1, 0.02, 0.86, 0.67, 1.51, 1.75, 0.36, 0.68, 0.12, 0.46, 0.02, 0.06], "other_optical_frequencies_cm-1": [35, 49, 49, 61, 78, 88, 90, 111, 113, 150, 190, 197, 211, 220, 241, 253, 278, 299], "highest_polar_longitudinal_frequency_cm-1": 341}, "structure": {"cell": {"a": 13.724, "b": 4.048, "c": 11.226, "beta": 96.6}, "sites": [["Ag", "2a", 0, 0, 0], ["Ag", "4i", 0.0122, 0, 0.2509], ["Ag", "4i", 0.3479, 0, 0.0415], ["Sr", "4i", 0.2568, 0, 0.6953], ["Y", "2d", 0, 0.5, 0.5], ["S", "4i", 0.1289, 0, 0.4504], ["S", "4i", 0.1579, 0, 0.1135], ["S", "4i", 0.3998, 0, 0.271]], "relaxed_in": "r²SCAN", "starting_structure": "a calculated one, made by putting other elements into a structure from the Materials Project or the Crystallography Open Database and relaxing it with the learned potential PET-OMat"}, "ground_state": {"method": "r²SCAN", "program": "dft", "energy_above_hull_meV_per_atom": 0, "magnetic_order": "none"}, "notes_on_the_results": {"notes": ["The k-mesh may be coarse for the vibrations. It wasn't refined further, since a small error in their forces would change the static permittivity by under 4%.", "Of the 8.06 that the ions add to the mean permittivity, 1.75 comes from the vibration at 178 cm⁻¹ (kinetic energy 69% S and 25% Y), 1.51 from that at 177 cm⁻¹ (76% S and 12% Ag) and 0.86 from that at 140 cm⁻¹ (55% Sr, 21% S and 20% Y). The lowest vibration that adds 0.1 or more is at 24 cm⁻¹ (85% Ag), and adds 0.44. The polar vibrations' mean frequency, weighted by what each adds and taken over inverse squares, is 79 cm⁻¹.", "The lowest optical vibration's kinetic energy is 85% Ag, and the highest one's 76% S and 23% Ag.", "The structure's symmetry forbids piezoelectricity."]}, "run_times": {"this_property": ["r²SCAN DFPT Γ-point phonons, permittivity and Born charges with their ground state (14 atoms, 60 k-points, further k-points of its own for the field's response): 82 s on 16 vCPUs (AMD EPYC)."]}}